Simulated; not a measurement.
{"material": "amorphous Si₆₃Y₃₇ oxide", "family": "silicate, aluminate and oxynitride glasses", "design": {"Al": 0, "Mg": 0, "Sr": 0, "La": 0, "Y": 37, "Sc": 0, "Ta": 0, "Ti": 0, "nitrogen": 0}, "nominal_atomic_percent": {"Si": 22.38, "Y": 13.14, "O": 64.48}, "method": "A learned potential (a NEP fitted to r²SCAN) cooled 16 melts of about 398 atoms from 3904 K at 7 K/ps in LAMMPS. Anions were kept from pairing in the melts, and any percentage of N in the name is of the anions. The densities and neighbours are the potential's, at 300 K, over the 16 that stayed amorphous. The mean coordination counts the anions around a cation, which lie within 2.1 Å of Si and 3 Å of Y. The neighbours are counted in the same way. The rest are means over small cells, which the potential quenched faster. r²SCAN in the DFT code relaxed the atoms without spin, in a cell whose volume the potential had set, and HSE06 was run on the result. A gap lies between a cell's highest filled and lowest empty levels at Γ, so tail and defect states count. The formation energy is from the elements' crystals and O₂ and N₂ molecules, with no correction. The quench is many orders of magnitude faster than any real melt's, and the glass has no hydrogen or pores, so a deposited film may be denser or lighter. This composition may crystallise or unmix when it is really melted.", "check_against_measurements": {"summary": "This method's density was compared with 56 measurements on bulk silicate, aluminate and oxynitride glasses, of which 23 were new after the potential's last refit. It was 4% low on average and 11% low at worst, in the only glass with Ta, and a change between two glasses was off by 3.7% (root mean square). Only one glass had Ti, and every one with nitrogen also had Mg, Sr, Sc, Y or La. The number density is the same quantity over the known mean mass, so it has the same errors. No deposited film was compared, and nor was any gap, formation energy or coordination number.", "properties": {"density": {"bar": "met", "least_change_taken_as_resolved": "8%"}, "number density": {"bar": "met", "least_change_taken_as_resolved": "8%"}}}, "density_g_per_cm3": {"mean": 3.371, "standard_error": 0.014}, "atoms_per_nm3": {"mean": 71.791, "standard_error": 0.3}, "mean_coordination": {"mean": 4.933, "standard_error": 0.009}, "formation_energy_ev_per_atom": {"mean": -3.222, "standard_error": 0.006}, "r2scan_gap_ev": {"mean": 4.791, "standard_error": 0.092}, "hse06_gap_ev": {"mean": 5.879, "standard_error": 0.091}, "each_glass_density_g_per_cm3": [3.468, 3.396, 3.397, 3.415, 3.317, 3.436, 3.358, 3.278, 3.464, 3.327, 3.277, 3.337, 3.359, 3.359, 3.368, 3.378], "neighbours": {"Si": {"O": {"number": 4.007, "distance_angstrom": 1.633}}, "Y": {"O": {"number": 6.512, "distance_angstrom": 2.369}}}, "small_cells": {"asked": 6, "relaxed": 6, "with_hse06": 6, "whose_relaxation_ended_early": 0, "with_crystalline_order": 0}, "run_times": ["a learned potential's quench at 7 K/ps in LAMMPS, 4 melts to a run, 4 runs (397 atoms): 2,724 to 2,764 s each on 4 vCPUs (Intel Xeon).", "a learned potential's quench of 6 small cells in LAMMPS (79 atoms): 197 s on 4 vCPUs (Intel Xeon).", "r²SCAN relaxation, 6 runs (76 to 79 atoms): 26 to 135 s each on 16 vCPUs (AMD EPYC, Intel Xeon).", "r²SCAN single point, 6 runs (76 to 79 atoms): 5 to 14 s each on 16 vCPUs (AMD EPYC, Intel Xeon).", "HSE06 single point, 6 runs (76 to 79 atoms): 13 to 29 s each on 16 vCPUs (AMD EPYC, Intel Xeon)."]}